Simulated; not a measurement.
{"formula": "Sr5In5Sn", "space_group": "P-6m2", "property": "relaxed structure and formation energy", "method": {"name": "r²SCAN", "program": "dft", "known_error": "On alloys and other crystals with few anions or none in our tests, it missed measured formation enthalpies by 0.05 eV per atom and volumes by 1.5% on average. Its competing phases and elements may have used any of our builds. Put on one zero, their energies agreed within 0.13 meV per atom in nine of ten, but about one magnetic run in fifty ended in another state."}, "notes": ["The values with spin–orbit coupling rest on a further run, with no atom moved. All the others leave it out.", "The hull is built from a list of measured and predicted phases of these elements, in the same method. Most of those were relaxed by a learned potential and then loosely by DFT, which in a few left the potential's cell as it was.", "The states at the Fermi level are averaged over about 0.1 eV.", "A label such as Sr1 counts that element's sites, in the structure's order.", "The formation energy is relative to fcc Sr (ferromagnetic in r²SCAN, unlike the real metal; the moments lower that metal by about 8 meV per Sr atom), tetragonal In and grey Sn.", "Our list of phases has no other structure of this formula, so none was compared.", "r²SCAN puts grey tin, the reference for Sn, about 0.1 eV per atom too far below white tin, the metal (against the real difference in Mehl et al., arXiv:2010.07168). So a metal's formation energy can be about 0.1 eV too high for each Sn atom, as our fit to measured intermetallics also finds, with a wide scatter. That changes its energy above the hull only where elemental Sn is a competing phase."], "values": {"formation_energy_eV_per_atom": -0.559, "energy_above_hull_meV_per_atom": 87, "cohesive_energy_eV_per_atom": 2.76, "band_gap_eV": 0.0, "states_at_fermi_level_per_eV_per_atom": 0.44, "unenhanced_sommerfeld_coefficient_mJ_per_K2_per_mol_of_atoms": 1.03, "density_g_per_cm3": 5.21, "volume_Å3_per_atom": 32.76, "magnetic_order": "none", "formation_energy_with_spin_orbit_eV_per_atom": -0.563, "band_gap_with_spin_orbit_eV": 0.0, "states_at_fermi_level_with_spin_orbit_per_eV_per_atom": 0.44, "dimensions_of_bonding": 3, "is_polar": false, "nearest_neighbours_Å": {"In–In": 2.93, "Sr–In": 3.25, "Sr–Sn": 3.51}, "neighbours": {"Sr1": "2 In at 3.25 Å, 3 Sn at 3.51 Å and 6 Sr at 4.10 Å", "Sr2": "9 In (3 at 3.53 and 6 at 3.65 Å), 1 Sn at 3.62 Å and 4 Sr (3 at 3.81 and 1 at 4.03 Å)", "Sr3": "6 In (3 at 3.68 and 3 at 3.89 Å), 7 Sr (3 at 3.81, 3 at 4.10 and 1 at 4.26 Å) and 3 Sn at 4.10 Å", "In1": "3 In at 3.00 Å and 7 Sr (1 at 3.25, 3 at 3.53 and 3 at 3.68 Å)", "In2": "6 In (2 at 2.93, 2 at 3.00 and 2 at 3.14 Å) and 6 Sr (4 at 3.65 and 2 at 3.89 Å) [icosahedron]", "Sn": "11 Sr (3 at 3.51, 2 at 3.62 and 6 at 4.10 Å)"}, "lowest_mixture_of_other_formulas": [{"formula": "SrIn2", "space_group": "P6_3/mmc", "share_of_atoms": 0.545, "formation_energy_eV_per_atom": -0.621, "structure_is_from": "the Materials Project"}, {"formula": "Sr2Sn", "space_group": "Pnma", "share_of_atoms": 0.273, "formation_energy_eV_per_atom": -0.753, "structure_is_from": "the Materials Project"}, {"formula": "SrIn", "space_group": "Fdd2", "share_of_atoms": 0.182, "formation_energy_eV_per_atom": -0.564, "structure_is_from": "the Materials Project"}], "energy_above_that_mixture_meV_per_atom": 87}, "structure": {"cell": {"a": 6.077, "c": 11.267}, "sites": [["Sr", "1a", 0, 0, 0], ["Sr", "2h", "1/3", "2/3", 0.3213], ["Sr", "2i", "2/3", "1/3", 0.1889], ["In", "2g", 0, 0, 0.2883], ["In", "3k", 0.8276, 0.1724, 0.5], ["Sn", "1c", "1/3", "2/3", 0]], "relaxed_in": "r²SCAN", "before_relaxation": {"source": "a guess, made by putting other elements into a structure that a learned potential had relaxed, and scaling its cell", "space_group": "P-6m2", "cell": {"a": 6.108, "c": 11.127}, "sites": [["Sr", "1a", 0, 0, 0], ["Sr", "2h", "1/3", "2/3", 0.3292], ["Sr", "2i", "2/3", "1/3", 0.1992], ["In", "2g", 0, 0, 0.3101], ["In", "3k", 0.8257, 0.1743, 0.5], ["Sn", "1c", "1/3", "2/3", 0]]}}, "notes_on_the_results": {"notes": ["DFT reaches this structure both by itself and after a learned potential has taken the relaxation's first steps. No distortion of lower symmetry was looked for, except any that an order of spins or orbitals brings, so the crystal may be unstable against one.", "No moments survive from a start with parallel spins."]}, "run_times": {"relaxation_and_ground_state": ["The learned potential PET-MAD, first guess at the structure, which DFT may not use (11 atoms): 12 s on 4 vCPUs (AMD EPYC).", "r²SCAN single point, 5 runs (11 atoms): from 17 s (144 k-points, light settings) to 30 s (144 k-points, spin-polarised, light settings) on 4 vCPUs (AMD EPYC), summing to 2.1 min.", "r²SCAN relaxation, 2 runs (11 atoms): 14 s (320 k-points, 5 steps) and 15 s (144 k-points, 6 steps) on 16 vCPUs (AMD EPYC).", "r²SCAN relaxation (11 atoms, 75 k-points, 5 steps): 30 s on 4 vCPUs (AMD EPYC).", "r²SCAN single point with band energies (11 atoms, 196 k-points, bands at 84 k-points): 17 s on 16 vCPUs (AMD EPYC).", "r²SCAN single point with density of states (11 atoms, 75 k-points, 600-point k-mesh for the density of states): 30 s on 4 vCPUs (AMD EPYC).", "r²SCAN+SOC single point with density of states (11 atoms, 75 k-points, 600-point k-mesh for the density of states): 33 s on 16 vCPUs (AMD EPYC).", "Together these used 34 vCPU-minutes."]}}